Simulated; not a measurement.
{"formula": "Pr2Ni12P7", "space_group": "P-6", "property": "electric field gradients and quadrupole couplings", "method": {"name": "r²SCAN", "program": "our DFT code", "known_error": "In our tests on 74 crystals, 83 quadrupole couplings of various elements lay typically 10% from the measured ones, and within 25% four times in five, though small ones can be far off."}, "notes": ["The gradients are for atoms at rest. Vzz is the tensor's principal value of largest size. A coupling is the size of eQVzz/h, for the isotope's tabulated quadrupole moment Q (Stone, IAEA, INDC(NDS)-0833, 2021). A site's number counts its element's sites in the structure's order.", "The gradient at Ni1, Ni2, Ni3 and Ni4 is less sure than the known error says. In our repeats of gradients over 0.3 × 10²¹ V/m² that passed our other checks, our DFT code's and VASP's sizes differed by over a quarter at 17 of 48 sites of Ni and 12 of 44 of Ir, against 4% of all others.", "In our tests on five metals of lanthanides with 4f in the core, each relaxed in both codes, our DFT code's and VASP's gradients at atoms other than the lanthanide and Pt differed by up to a quarter, and small ones and their asymmetries by more.", "Any hyperfine field from the 4f moments of Pr is left out.", "The remaining notes are on the crystal's structure and ground state.", "Pr is calculated as trivalent, with its 4f electrons held in the core, so their moment and levels are left out. Its PAW file is pslibrary's, regenerated with an added f projector that was set by agreement with VASP."], "caution": "Some of these results are doubtful; see the notes after them.", "values": {"sites": {"Pr1": {"Vzz_1e21_V_per_m2": null}, "Pr2": {"Vzz_1e21_V_per_m2": null}, "Ni1": {"Vzz_1e21_V_per_m2": 2.62, "asymmetry": 0.1, "Vzz_axis": "at right angles to c", "isotope": "61Ni", "quadrupole_coupling_size_MHz": 10.3, "highest_NQR_line_MHz": 5.13}, "Ni2": {"Vzz_1e21_V_per_m2": 1.69, "asymmetry": 0.5, "Vzz_axis": "at right angles to c", "isotope": "61Ni", "quadrupole_coupling_size_MHz": 6.61, "highest_NQR_line_MHz": 3.44}, "Ni3": {"Vzz_1e21_V_per_m2": 2.08, "asymmetry": 0.43, "Vzz_axis": "at right angles to c (towards a neighbouring P)", "isotope": "61Ni", "quadrupole_coupling_size_MHz": 8.14, "highest_NQR_line_MHz": 4.2}, "Ni4": {"Vzz_1e21_V_per_m2": 0.99, "asymmetry": 0.82, "Vzz_axis": "along c", "isotope": "61Ni", "quadrupole_coupling_size_MHz": 3.86, "highest_NQR_line_MHz": 2.14}, "P1": {"Vzz_1e21_V_per_m2": 3.98, "asymmetry": 0.0}, "P2": {"Vzz_1e21_V_per_m2": -2.62, "asymmetry": 0.96}, "P3": {"Vzz_1e21_V_per_m2": 2.38, "asymmetry": 0.27}}}, "structure": {"cell": {"a": 9.053, "c": 3.747}, "sites": [["Pr", "1a", 0, 0, 0], ["Pr", "1d", "1/3", "2/3", 0.5], ["Ni", "3j", 0.0963, 0.3931, 0], ["Ni", "3j", 0.3958, 0.2103, 0], ["Ni", "3k", 0.0447, 0.759, 0.5], ["Ni", "3k", 0.552, 0.1268, 0.5], ["P", "1e", "2/3", "1/3", 0], ["P", "3j", 0.0693, 0.6323, 0], ["P", "3k", 0.2705, 0.0368, 0.5]], "relaxed_in": "r²SCAN", "starting_structure": "a calculated one from the Materials Project"}, "ground_state": {"method": "r²SCAN", "program": "our DFT code", "energy_above_hull_meV_per_atom": 37, "magnetic_order_without_4f_moments": "none"}, "notes_on_the_results": {"notes": ["In 10²¹ V/m², Vzz comes out as −0.36 (asymmetry 0.00) at Pr1 and −2.05 (asymmetry 0.00) at Pr2. That isn't given as a value, since the 4f electrons are frozen as a round shell, which leaves out their own gradient.", "By Löwdin's projections, Ni1's d orbitals hold 8.90 electrons, and dxy + dx²−y² − (dxz + dyz)/2 − dz² is +0.09, with z along the axis of Vzz; Ni2's d orbitals hold 8.89 electrons, and dxy + dx²−y² − (dxz + dyz)/2 − dz² is +0.06, with z along the axis of Vzz; Ni3's d orbitals hold 8.90 electrons, and dxy + dx²−y² − (dxz + dyz)/2 − dz² is +0.05, with z along the axis of Vzz. These counts move charge from anions to cations, so they compare only between sites with like neighbours, and to about 0.03 electron. A positive imbalance makes Vzz more positive, but uneven p orbitals, which aren't counted, often outweigh it.", "At P1, P2 and P3, a coarser mesh of k-points may change the gradient by up to a quarter, or by 0.04 × 10²¹ V/m² where it is small.", "Where the asymmetry is near 1, Vzz's sign and axis say little."]}, "run_times": {"this_property": ["Our DFT code, r²SCAN single point with electric field gradients, 2 runs (21 atoms): 43 s (468 k-points) and 69 s (833 k-points) on 16 vCPUs (AMD EPYC).", "Our DFT code, r²SCAN single point (21 atoms, 468 k-points): 63 s on 16 vCPUs (AMD EPYC).", "Together these used 47 vCPU-minutes."]}}